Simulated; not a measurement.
{"formula": "MgGa2Te4", "space_group": "I-42m", "property": "lattice thermal conductivity", "of": {"temperature_K": 600}, "method": {"name": "the phonons' Boltzmann equation with three-phonon, four-phonon and isotope scattering, and wave-like tunnelling between branches, on forces from r²SCAN+rVV10", "program": "The DFT code, phono3py 4.13 and FourPhonon 1.3, with our own scripts for the force constants", "known_error": "In our test of r²SCAN near 300 K on 44 crystals that are bonded in three dimensions, it lay typically 13% above single crystals' measured values and 50% above polycrystals', and one in ten was off by a factor of 2."}, "notes": ["The crystal is taken as perfectly ordered, and any mixing of its elements on one kind of site, as in a solid solution, would usually lower the conductivity, and greatly if their masses differ widely.", "The conductivity is a mean over directions, for the perfect lattice as it is at 0 K, whether or not that survives to this temperature.", "The force constants were fitted to the forces in 148 randomly displaced supercells, with Born charges found by perturbation theory with r²SCAN.", "The strongest bonds set the cubic forces' share, which says little of a loosely held atom.", "The carriers' medians are weighted by the heat that each mode carries, and that of the free path needn't be the product of the other two. These medians follow whichever modes still carry the heat, so more scattering can raise them.", "The carriers' speed along a direction is only its part that way, and the figures that name no direction are of the mean.", "Branches are counted from the lowest at each wavevector.", "The phonons' mesh has 1,690 wavevectors, and a listed mode's share of the heat is that of all its equivalent wavevectors together. The modes nearest Γ also stand for the longer waves that the mesh misses, so their shares, and those of the lowest frequencies, depend on the mesh. The four-phonon rates are sampled at random, so the lifetime and share of a mode that is scattered mostly that way can be far off.", "Tunnelling between branches is in the conductivity, and is left out of the shares of the heat and of the medians.", "Wavevectors q are in the reciprocal axes of the conventional cell.", "The values leave out spin–orbit coupling.", "The remaining notes are on the crystal's structure and ground state.", "Without spin–orbit coupling, a narrow gap in r²SCAN+rVV10 of a compound of Sb, Te, Hg or Tl can be too wide as well as too narrow.", "With spin–orbit coupling a gap in r²SCAN+rVV10 is usually too narrow, so it needn't be nearer the real one than the gap without."], "caution": "Some of these results are doubtful; see the notes after them.", "structure": {"cell": {"a": 5.957, "c": 12.484}, "sites": [["Mg", "2a", 0, 0, 0], ["Ga", "4d", 0, 0.5, 0.25], ["Te", "8i", 0.2255, 0.2255, 0.3773]], "relaxed_in": "r²SCAN+rVV10", "starting_structure": "a calculated one from the Alexandria database"}, "values": {"conductivity_W_per_m_K": 3.1, "conductivity_by_axis_W_per_m_K": {"a": 3.8, "b": 3.8, "c": 1.6}, "isotopically_pure_conductivity_W_per_m_K": 3.1, "conductivity_in_100_nm_grains_W_per_m_K": 2.2, "conductivity_by_axis_within_one_100_nm_grain_W_per_m_K": {"a": 2.8, "b": 2.8, "c": 1.0}, "frequency_below_which_heat_is_carried_in_100_nm_grains_cm-1": {"50%": 43, "90%": 80}, "percent_of_heat_by_the_lowest_three_branches_in_100_nm_grains": 65, "lattice_thermal_diffusivity_mm2_per_s": 2.4, "isochoric_heat_capacity_MJ_per_m3_K": 1.29, "heat_carriers": {"median_free_path_nm": 27, "median_speed_km_per_s": 1.7, "median_lifetime_ps": 15, "percent_of_heat_capacity_that_carries_half_the_heat": 2.7}, "heat_carriers_along_the_best_direction": {"median_speed_km_per_s": 1.4, "median_lifetime_ps": 13, "percent_of_heat_capacity_that_carries_half_the_heat": 2.1}, "heat_carriers_along_the_worst_direction": {"median_speed_km_per_s": 1.3, "median_lifetime_ps": 25, "percent_of_heat_capacity_that_carries_half_the_heat": 0.43}, "frequency_below_which_heat_is_carried_cm-1": {"50%": 37, "90%": 73}, "percent_of_heat_by_frequency_cm-1": {"0 to 20": 17, "20 to 30": 18, "30 to 40": 21, "40 to 50": 15, "50 to 60": 9, "60 to 70": 8, "70 to 80": 4, "80 to 90": 2, "90 to 100": 2, "over 100": 4}, "percent_of_heat_by_branch": {"1": 24, "2": 26, "3": 22, "4": 6, "5": 5, "6": 5, "7 to 21": 11}, "modes_that_carry_the_most_heat": [{"branch": 3, "at": "q = (1/13, 0, 0)", "equivalent_wavevectors": 4, "frequency_cm-1": 14, "speed_km_per_s": 3.2, "lifetime_ps": 85, "percent_of_heat": 2.2}, {"branch": 2, "at": "q = (1/13, 0, 0)", "equivalent_wavevectors": 4, "frequency_cm-1": 11, "speed_km_per_s": 2.5, "lifetime_ps": 110, "percent_of_heat": 1.7}, {"branch": 3, "at": "q = (1/13, 0, 1/5)", "equivalent_wavevectors": 8, "frequency_cm-1": 22, "speed_km_per_s": 3.0, "lifetime_ps": 35, "percent_of_heat": 1.6}, {"branch": 3, "at": "q = (2/13, 1/13, 1/5)", "equivalent_wavevectors": 16, "frequency_cm-1": 39, "speed_km_per_s": 3.3, "lifetime_ps": 18, "percent_of_heat": 1.5}, {"branch": 1, "at": "q = (1/13, 0, 1/5)", "equivalent_wavevectors": 8, "frequency_cm-1": 11, "speed_km_per_s": 1.5, "lifetime_ps": 120, "percent_of_heat": 1.5}, {"branch": 2, "at": "q = (1/13, 0, 1/5)", "equivalent_wavevectors": 8, "frequency_cm-1": 16, "speed_km_per_s": 2.3, "lifetime_ps": 50, "percent_of_heat": 1.4}, {"branch": 3, "at": "q = (1/13, 1/13, 1/5)", "equivalent_wavevectors": 8, "frequency_cm-1": 29, "speed_km_per_s": 3.5, "lifetime_ps": 25, "percent_of_heat": 1.4}, {"branch": 3, "at": "q = (1/13, 1/13, 0)", "equivalent_wavevectors": 4, "frequency_cm-1": 24, "speed_km_per_s": 3.8, "lifetime_ps": 43, "percent_of_heat": 1.3}], "heat_capacity_weighted_anharmonic_linewidth_percent_of_frequency": 2.2, "cubic_forces_at_classical_thermal_displacements_percent_of_harmonic": 28, "four_phonon_percent_of_heat_carrying_phonons_scattering": 17, "tunnelling_percent_of_conductivity": 3}, "ground_state": {"method": "r²SCAN+rVV10", "program": "dft", "energy_above_hull_meV_per_atom": 19, "magnetic_order": "none"}, "notes_on_the_results": {"notes": ["The conductivity would be 23% higher without four-phonon scattering, and 3% lower in the relaxation-time approximation.", "Our own correction for the longest sound waves, which phono3py's mesh samples poorly, gives 7% of the conductivity.", "The grains' walls are taken to scatter every phonon. The conductivity in grains includes 0.10 W/(m K) of tunnelling, which was calculated again with the walls' scattering added to the modes' widths. The values by axis within one grain include tunnelling.", "Tunnelling isn't calculated again for the mean values without four-phonon scattering and with one isotope of each element, but is held at 0.10 W/(m K).", "By the fitted force constants, the lowest optical mode at Γ is 58 cm⁻¹, moving the atoms mostly perpendicular to c, with 78% of its kinetic energy on Te and 16% on Ga; and the lowest mode of the waves that double the cell, at q = (1/2, 1/2, 0), is 33 cm⁻¹, with 76% of its kinetic energy on Te and 17% on Ga. Under 40 cm⁻¹ the fit can be off by tens of cm⁻¹, and can hide a weak instability. A mode can be low because its atoms are heavy, so these shares needn't show which atom is held most loosely.", "A separate calculation of its harmonic spectrum, by frozen waves, found no imaginary mode at its own wavevectors.", "The remaining notes are on the crystal's structure and ground state.", "The crystal lies 19 meV per atom above another structure of this formula, one built by analogy with a form of ZnGa₂Te₄, in space group I-4."]}, "run_times": {"this_property": ["Drawing of randomly displaced supercells: 1 s on 4 vCPUs (AMD EPYC).", "r²SCAN+rVV10 single point, 120 runs: from 5 s (28 atoms, 2×2×2 k-mesh) to 39 s (35 atoms, 16 k-points) on 16 vCPUs, summing to 29 min.", "r²SCAN+rVV10 single point, 32 runs (21 atoms): from 23 s to 34 s (both of those: 12 k-points) on 4 vCPUs (Intel Xeon), summing to 16 min.", "r²SCAN DFPT permittivity and Born charges with their ground state (7 atoms, 147 k-points, 8×8×8 k-mesh for the density and further k-points of its own for the field's response): 1.8 min on 16 vCPUs (Intel Xeon).", "phono3py and FourPhonon, phonon Boltzmann transport with three-phonon scattering and randomly sampled four-phonon processes, after a fit of force constants to given forces (7 atoms, 1,690 three-phonon q-points): 5.0 min on 16 vCPUs (AMD EPYC).", "Together these used 11 vCPU-hours."]}}